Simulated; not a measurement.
{"formula": "MnBO3", "space_group": "C2/c", "property": "pair of antisites", "of": {"defect": "B and Mn on each other's sites", "ends_as": "another defect, in which an exchanged atom lies far from the site that it was given", "charge": 0}, "method": {"name": "r²SCAN+U (U = 1.7 eV on Mn) supercell, relaxed in a fixed cell", "program": "dft", "known_error": "It wasn't checked against measurement; in our tests larger cells changed it by up to 0.52 eV, and may change it by more where the two atoms aren't neighbours or leave their sites."}, "notes": ["Two nearby atoms of unlike elements, from among B and Mn, were exchanged in a ferromagnetic supercell of 120 atoms that repeats every 10.0 Å, and all atoms were relaxed in the fixed cell.", "Only the neutral defect was calculated, though in a crystal with a gap a charged one may cost less.", "The remaining notes are on the crystal's structure and ground state.", "In our tests on oxides, the gap in r²SCAN with a U missed measured ones by 0.5 eV on average, and was about as often too wide as too narrow.", "r²SCAN+U can choose the wrong magnetic order, or give one to a crystal that really has none."], "caution": "Some of these results are doubtful; see the notes after them.", "structure": {"cell": {"a": 8.234, "b": 4.543, "c": 5.825, "beta": 122.88}, "sites": [["Mn", "4c", 0.25, 0.25, 0], ["B", "4e", 0, 0.2352, 0.25], ["O", "4e", 0, 0.5404, 0.25], ["O", "8f", 0.1507, 0.0871, 0.2653]], "relaxed_in": "r²SCAN+U (U = 1.7 eV on Mn)", "starting_structure": "a calculated one from the Materials Project"}, "values": {"energy_to_exchange_two_nearby_atoms_eV": 3.08}, "ground_state": {"method": "r²SCAN+U", "program": "dft", "energy_above_hull_meV_per_atom": 0, "magnetic_order": "ferromagnetic"}, "notes_on_the_results": {"notes": ["The cheapest pair is B–Mn (2.82 Å), whose exchange takes 3.08 eV.", "The exchanged Mn ends 1.1 Å and the exchanged B ends 0.7 Å from the site that it was given, so the energy is that of what the swap turns into, and not of a plain pair of antisites. The distances that shorten by 0.4 Å or more, to under 3.6 Å, are 2 Mn–O from 2.89 to 1.97 Å, 3 B–O from 1.94 to 1.50 Å, 1 B–O from 2.23 to 1.49 Å, 1 Mn–Mn from 3.68 to 2.83 Å, 1 Mn–O from 3.09 to 2.22 Å, 2 B–Mn from 3.57 to 2.90 Å and 16 more, which may include new bonds. In all, 1 B, 1 Mn and 1 O move by 0.7 to 1.1 Å.", "The exchanged atoms' moments: Mn +2.6 μB, against +3.4 on its own site. Each is counted in a sphere whose size follows the atom's shortest bond, so part of a change can come from that. The crystal's gap in r²SCAN+U is 0.50 eV, and the swap leaves 1.0 electrons in it, about 0.2 eV above the valence band.", "With a U, electrons can settle in several states. Those beside the swap weren't fully searched, and no start moved an electron between atoms, so a lower state may have been missed.", "A learned potential (PET-OMat) gave DFT its first guesses. It also pushed the atoms around this pair to look for other minima, and the lowest that it reached in that way led DFT to the form that counts. Also relaxed: B–Mn (3.10 Å), 0.15 eV higher; B–Mn (2.82 Å) from its first guess, 0.26 eV higher; B–Mn (2.93 Å), 0.95 eV higher.", "The remaining notes are on the crystal's structure and ground state.", "The gap depends on the magnetic order: on the k-points of the final runs in r²SCAN+U, an order with opposed spins at +7.6 meV per Mn has a gap about 0.5 eV wider than the given order's."]}, "run_times": {"this_property": ["The learned potential PET-OMat, relaxations of a supercell with an antisite pair (120 atoms, 3 defect positions): 98 s on 16 vCPUs (Intel Xeon).", "r²SCAN+U relaxation in a fixed cell, 5 runs (120 atoms, 12 k-points, spin-polarised): from 2.9 min (6 steps) to 4.5 min (7 steps) on 16 vCPUs (AMD EPYC), summing to 18 min.", "r²SCAN+U single point, 7 runs (spin-polarised): from 18 s (10 atoms, 432 k-points) to 4.5 min (120 atoms, 36 k-points) on 16 vCPUs, summing to 17 min.", "r²SCAN+U single point (10 atoms, 144 k-points, spin-polarised): 11 s on 4 vCPUs (AMD EPYC).", "Together these used 9.9 vCPU-hours.", "Its runs, timed or not, include those on the perfect crystal."]}}